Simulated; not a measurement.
{"formula": "Ca4NiAu", "space_group": "C2/c", "property": "electric field gradients and quadrupole couplings", "method": {"name": "r²SCAN", "program": "our DFT code", "known_error": "These runs use our DFT code's usual PAW data, as the ground state did."}, "notes": ["The gradients are for atoms at rest. Vzz is the tensor's principal value of largest size. A coupling is the size of eQVzz/h, for the isotope's tabulated quadrupole moment Q (Stone, IAEA, INDC(NDS)-0833, 2021). A site's number counts its element's sites in the structure's order.", "Spin–orbit coupling is left out, which can move the gradients at and beside Au. In our tests it moved some heavy elements' by next to nothing, and Bi's in Bi₂Se₃ by over half.", "The gradients are those of the magnetic state, whose order, uneven filling of the orbitals or slight distortion can give a site a gradient or an asymmetry that the structure's symmetry forbids. Where it makes a site's atoms differ, the largest is given. An NQR line leaves out the hyperfine field of that order, which would split it."], "caution": "Some of these results are doubtful; see the notes after them.", "values": {"sites": {"Ca1": {"Vzz_1e21_V_per_m2": -1.16, "asymmetry": 0.97, "isotope": "43Ca", "quadrupole_coupling_size_MHz": 1.15, "highest_NQR_line_MHz": 0.221}, "Ca2": {"Vzz_1e21_V_per_m2": 2.17, "asymmetry": 0.97, "isotope": "43Ca", "quadrupole_coupling_size_MHz": 2.14, "highest_NQR_line_MHz": 0.411}, "Ni": {"Vzz_1e21_V_per_m2": 1.63, "asymmetry": 0.13, "isotope": "61Ni", "quadrupole_coupling_size_MHz": 6.38, "highest_NQR_line_MHz": 3.2}, "Au": {"Vzz_1e21_V_per_m2": 7.03, "asymmetry": 0.29, "Vzz_axis": "at 31° to its shortest bond (to Ca)", "isotope": "197Au", "quadrupole_coupling_size_MHz": 92.9, "highest_NQR_line_MHz": 47.1}}}, "structure": {"cell": {"a": 9.285, "b": 13.572, "c": 6.525, "beta": 123.82}, "sites": [["Ca", "8f", 0.1236, 0.1775, 0.0949], ["Ca", "8f", 0.2049, 0.4417, 0.2728], ["Ni", "4e", 0, 0.0024, 0.25], ["Au", "4e", 0, 0.6347, 0.25]], "relaxed_in": "r²SCAN", "starting_structure": "a calculated one from the Alexandria database"}, "ground_state": {"method": "r²SCAN", "program": "our DFT code", "energy_above_hull_meV_per_atom": 64, "magnetic_order": "antiferromagnetic", "kind_of_order_is_decided_in_this_method": false}, "notes_on_the_results": {"notes": ["At Au, a coarser mesh of k-points changes the gradient by 5%.", "By Löwdin's projections in our DFT code, Au's d orbitals hold 9.68 electrons, and dxy + dx²−y² − (dxz + dyz)/2 − dz² is +0.01, with z along the axis of Vzz. These counts move charge from anions to cations, so they compare only between sites with like neighbours, and to about 0.03 electron. A positive imbalance makes Vzz more positive, but uneven p orbitals, which aren't counted, often outweigh it.", "The gradient at Au is less sure than the known error says. Those of linear gold(I) were 11 to 38% too small, and those of square-planar gold(III) up to 1.9 mm/s off, most of all where the measured one is near zero.", "The gradient at Ni is less sure than the known error says. In our repeats of gradients over 0.3 × 10²¹ V/m² that passed our other checks, our DFT code's and VASP's sizes differed by over a quarter at 17 of 48 sites of Ni, against 4% of the sites of most other elements.", "At Ca1, Ca2 and Ni, a coarser mesh of k-points may change the gradient by up to a quarter, or by 0.04 × 10²¹ V/m² where it is small.", "Where the asymmetry is near 1, Vzz's sign and axis say little.", "The remaining notes are on the crystal's structure and ground state.", "The magnetic order is undecided, since the lowest states are too close to rank with confidence. DFT often gives a metal weak moments that the real one lacks, so this one's may not be real."]}, "run_times": {"this_property": ["Our DFT code, r²SCAN single point with electric field gradients (24 atoms, 288 k-points, spin-polarised): 7.5 min on 60 vCPUs (Intel Xeon).", "Our DFT code, r²SCAN single point with electric field gradients on a coarser k-mesh as a check (24 atoms, 140 k-points, spin-polarised): 3.4 min on 16 vCPUs (Intel Xeon).", "Our DFT code, r²SCAN single point (24 atoms, 144 k-points, spin-polarised): 4.5 min on 16 vCPUs (AMD EPYC).", "Together these used 9.6 vCPU-hours."]}}